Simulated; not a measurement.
{"formula": "Cu2MnAl", "space_group": "Fm-3m", "property": "dilute substitutional solute", "of": {"solute": "Sn"}, "method": {"name": "r²SCAN supercell, relaxed in a fixed cell and corrected for its strain", "program": "dft", "known_error": "In pure non-magnetic metals, plain r²SCAN missed 22 measured heats of solution by 0.13 eV on average and up to 0.5, 32 changes of volume by 0.6 Å³ and up to 3.8, with transition metals' the worst, and 18 bindings with a vacancy by 0.07 eV and up to 0.2, and all three heats at saturation were 0.3 to 0.7 eV too high; no compound was checked; no magnet was checked in this functional."}, "notes": ["One atom of Sn took the place of one of Al or Mn or Cu in a ferromagnetic supercell of 64 atoms that repeats every 10.2 Å, and the atoms were relaxed in the fixed cell. Each of three unlike sites was calculated.", "The remaining notes are on the crystal's structure and ground state.", "r²SCAN can give a metal moments that are too large, or that the real one lacks, and can choose the wrong order."], "structure": {"cell": {"a": 5.907}, "sites": [["Cu", "8c", 0.25, 0.25, 0.25], ["Mn", "4a", 0, 0, 0], ["Al", "4b", 0.5, 0.5, 0.5]], "relaxed_in": "r²SCAN", "starting_structure": "a measured one from the Crystallography Open Database"}, "values": {"replaces": "Al", "heat_of_solution_from_its_element_eV": 0.43, "chemical_potential_of_the_replaced_atom_for_that_heat_from_its_element_eV": -0.54, "heat_of_solution_at_saturation_eV": 0.43, "change_of_volume_Å3_per_solute_atom": 8.0}, "ground_state": {"method": "r²SCAN", "program": "dft", "energy_above_hull_meV_per_atom": 0, "magnetic_order": "ferromagnetic"}, "notes_on_the_results": {"notes": ["Its heat of solution on Al is 0.43 eV, counted from grey Sn (space group Fd-3m). That is for the growth of the host that favours the solute most, with a chemical potential, counted from the element at 0 K, of −0.54 eV for Al, in equilibrium with solid Cu₉Al₄ from the Materials Project and solid Mn₂Cu₃Al from the Materials Project. The heat would be 1.47 eV on Mn and 1.61 eV on Cu, in the growth that favours each. So those differences needn't be site preferences. The Sn prefers the site of Al to that of Mn by 1.05 eV where the host is grown poorest in Al, and the site of Al to that of Mn by 0.95 eV where it is poorest in Mn or Cu. None of the compounds of Sn that were calculated would form first in that growth, so the heat at saturation is the same. The higher the heat at saturation, the less dissolves. r²SCAN puts grey tin about 0.1 eV too low beside the metal, which raises a heat that is counted from it.", "With the Sn on Al, relaxing moves the nearest atoms: 8 Cu by 0.09 Å outwards; 6 Mn by 0.01 Å outwards. The Sn stays on the site, and as nearest neighbours has 8 Cu at 2.64 Å and 6 Mn at 2.97 Å. By the cell's stress and the host's bulk modulus, each atom of Sn would swell the crystal by 8.0 Å³, or 62% of a mean atom's volume. For the fixed cell's strain, 0.02 eV has been taken off its energy there. For a large misfit, larger cells changed the heats by up to 0.2 eV in our three tests, and may change them by more. The Sn has next to no moment. It changes the crystal's net moment by +0.08 μB.", "On Mn the Sn would change the volume by +9.8 Å³, and has 8 Cu at 2.63 Å and 6 Al at 3.01 Å. On Cu it would change the volume by +13.8 Å³, and has 4 Mn at 2.65 Å, 4 Al at 2.73 Å and 6 Cu at 2.95 Å.", "No site between the atoms was calculated. Each cell was relaxed again after the Sn had been pushed 0.3 Å off its place, so that no symmetry could hold it. That gained no more than 0.02 eV. A lower form may still have been missed. Zero-point motion and the entropy of vibrations are left out."]}, "run_times": {"this_property": ["Choice of a supercell: 3 s on 16 vCPUs (AMD EPYC).", "r²SCAN single point, 3 runs (4 atoms, 3,456 k-points, spin-polarised): 12 to 14 s each on 4 vCPUs (AMD EPYC), summing to 38 s.", "r²SCAN single point, 3 runs (64 atoms, 6×6×6 k-mesh, spin-polarised): 1.8 to 3.5 min each on 16 vCPUs (AMD EPYC), summing to 7.1 min.", "r²SCAN relaxation in a fixed cell, 9 runs (64 atoms, 3×3×3 k-mesh, spin-polarised): from 27 s (4 steps) to 4.2 min (5 steps) on 16 vCPUs (AMD EPYC), summing to 14 min.", "Together these used 5.7 vCPU-hours.", "Its runs, timed or not, include those on the perfect crystal, but not any shared ones behind its elements' energies and its competing phases."]}}